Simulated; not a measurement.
{"formula": "Ba3SrPd2", "space_group": "C2/m", "property": "one free layer's structure and bands, and the energy to peel it off the crystal", "method": {"name": "r²SCAN+rVV10", "program": "dft", "known_error": "Layers with moments or a Hubbard U are all but untested against measurement, and in our tests of r²SCAN+rVV10 on others its exfoliation energies lay within the wide scatter of measurements for three crystals and 35% under the one measurement for a fourth, and of gapless layers only graphene has been compared, whose work function it put 0.3 eV too low."}, "notes": ["The layer's values leave out spin–orbit coupling.", "r²SCAN can give a metal moments that the real one lacks, so the layer's may be false, and so may the bands that it has with them.", "The layer was relaxed with about 14 Å of vacuum between its images, keeping its symmetry, and wasn't tested for distortions or unstable vibrations. Its cell is converged to about 0.3% by its stress, with any steps made between relaxations in fixed cells.", "The space group and the ground state are the bulk crystal's, as are the sizes of the errors in the later notes, though their warnings about the method hold for the layer too."], "caution": "Some of these results are doubtful; see the notes after them.", "values": {"exfoliation_energy_meV_per_Å2": 35.0, "exfoliation_energy_meV_per_atom": 208, "layer_band_gap_eV": 0.0, "layer_states_at_fermi_level_per_eV_per_atom": 0.87, "layer_work_function_eV": 2.38, "layer_magnetic_order": "ferromagnetic", "layer_net_moment_μB_per_formula_unit": 0.36, "layer_thickness_between_outermost_nuclei_Å": 3.52, "layer_strain_when_freed_percent": {"least": 0.2, "greatest": 0.6}, "layer_spacing_in_the_crystal_Å": 7.25, "shortest_contact_between_layers_Å": 4.65}, "structure": {"free_layer": {"layer_group_in_its_standard_setting": "p2_1/m11", "cell": {"a": 4.547, "b": 15.785, "gamma": 90.0}, "columns": ["element", "x", "y", "height_Å"], "atoms": [["Ba", 0.75, 0.2093, -1.759], ["Ba", 0.25, 0.4639, -1.704], ["Ba", 0.25, 0.952, -1.652], ["Ba", 0.75, 0.048, 1.652], ["Ba", 0.75, 0.5361, 1.704], ["Ba", 0.25, 0.7907, 1.759], ["Sr", 0.75, 0.7088, -1.458], ["Sr", 0.25, 0.2912, 1.458], ["Pd", 0.25, 0.1249, -0.093], ["Pd", 0.75, 0.3756, -0.07], ["Pd", 0.25, 0.6244, 0.07], ["Pd", 0.75, 0.8751, 0.093]], "relaxed_in": "r²SCAN+rVV10"}, "bulk_crystal": {"cell": {"a": 19.542, "b": 4.538, "c": 14.74, "beta": 127.77}, "sites": [["Ba", "4i", 0.0603, 0, 0.1949], ["Ba", "4i", 0.1845, 0, 0.555], ["Ba", "4i", 0.3094, 0, 0.9431], ["Sr", "4i", 0.4405, 0, 0.3042], ["Pd", "4i", 0.124, 0, 0.8715], ["Pd", "4i", 0.3743, 0, 0.6244]], "relaxed_in": "r²SCAN+rVV10", "starting_structure": "a calculated one from the Alexandria database"}}, "ground_state": {"method": "r²SCAN+rVV10", "program": "dft", "energy_above_hull_meV_per_atom": 15, "magnetic_order": "none"}, "notes_on_the_results": {"notes": ["Those differ slightly, which adds to the error of any difference between the runs, and can by itself fail a check.", "Unlike the crystal, the free layer has moments, from a start with parallel spins, which alone was tried.", "The shortest contact between the crystal's layers is Ba–Ba, which may be partly a chemical bond, unlike those in the van der Waals crystals of our tests."]}, "run_times": {"this_property": ["r²SCAN+rVV10 single point, 9 runs (12 atoms, 432 k-points): 57 s to 1.8 min each on 16 vCPUs (Intel Xeon), summing to 11 min.", "r²SCAN+rVV10 single point, 4 runs (12 atoms, 48 k-points, cell with vacuum): from 1.9 min to 4.8 min (spin-polarised) on 16 vCPUs (Intel Xeon), summing to 15 min.", "r²SCAN+rVV10 relaxation in a fixed cell, 4 runs (12 atoms, 48 k-points, spin-polarised, cell with vacuum): from 6.3 min (3 steps) to 13 min (6 steps) on 16 vCPUs (Intel Xeon), summing to 38 min.", "r²SCAN+rVV10 single point with band energies (12 atoms, 48 k-points, bands at 91 k-points, spin-polarised, cell with vacuum): 4.6 min on 16 vCPUs (Intel Xeon).", "Together these used 18 vCPU-hours."]}}